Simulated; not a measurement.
{"formula": "Ca4InGe3", "space_group": "Pmm2", "property": "optical response and colour of a metal", "method": {"name": "r²SCAN", "program": "dft", "known_error": "In our tests on 21 metals, its reflectance near 633 nm missed the measured one by 4 percentage points in the median, but by 19 to 28 in copper, TiN and AuAl₂, and in an earlier test by 38 in VN."}, "notes": ["The spectrum is that of independent particles, without local fields or spin–orbit coupling. The free electrons' damping isn't calculated, but taken as 0.1 eV. The transitions between bands are smeared by 0.1 eV, and their lifetimes, which would smooth peaks and dips, are left out.", "A reflectance is a flat surface's at normal incidence, and the colour is that of its mirror reflection in daylight. They and ε are means over polarisations. The film is free-standing and has that mean ε, and the sunlight is AM1.5G. The sphere is far smaller than the wavelength, and a value for a range is a mean over photon energy.", "The lowest plasmon is taken as the first energy at which ε₁ rises through zero with an ε₂ under 2, or under 5 if that zero is sharp. The strongest peak of energy loss can lie far higher. Over 8 eV ε₁ often grazes zero, so the plasmon can be many eV wide, and another zero could have counted. Its energy hasn't been tested against measurement."], "structure": {"cell": {"a": 4.182, "b": 4.571, "c": 10.989}, "sites": [["Ca", "1a", 0, 0, 0], ["Ca", "1b", 0, 0.5, 0.4835], ["Ca", "1c", 0.5, 0, 0.2623], ["Ca", "1d", 0.5, 0.5, 0.7684], ["In", "1a", 0, 0, 0.7008], ["Ge", "1b", 0, 0.5, 0.2007], ["Ge", "1c", 0.5, 0, 0.5424], ["Ge", "1d", 0.5, 0.5, 0.0561]], "relaxed_in": "r²SCAN", "starting_structure": "a guess, made by putting other elements into a structure that a learned potential had relaxed, and scaling its cell"}, "values": {"unscreened_plasma_energy_of_free_electrons_eV": 2.49, "least_unscreened_plasma_energy_over_polarisations_eV": 0.73, "polarisation_of_plasmon_and_onset": "along b", "lowest_plasmon_eV": 12.85, "interband_onset_eV": null, "reflectance_percent": {"450 nm": 49, "550 nm": 40, "633 nm": 39, "650 nm": 39}, "permittivity_at_633_nm": {"ε1": 9.9, "ε2": 14}, "interband_ε2": {"0.5 eV": 8.2, "0.75 eV": 6.8, "1 eV": 10, "1.25 eV": 7.2, "1.5 eV": 9.3, "2 eV": 14, "3 eV": 14, "5 eV": 6.1}, "colour_CIELAB": {"L*": 70, "a*": 0, "b*": -8, "C*": 8}, "sunlight_absorbed_by_an_opaque_piece_percent": 58, "daylight_through_a_10_nm_film_percent": 30, "width_of_hyperbolic_range_eV": 0.53, "absorption_of_a_small_sphere_in_water_um2_per_um3": {"400 to 700 nm": 11, "700 to 1350 nm": 6.5}, "mean_interband_ε2_from_800_to_2500_nm": 8.5}, "ground_state": {"method": "r²SCAN", "program": "dft", "energy_above_hull_meV_per_atom": 11, "magnetic_order": "none"}, "notes_on_the_results": {"notes": ["The free electrons' plasma energy is 2.49 eV (2.3 along a, 3.6 along b and 0.7 along c). The plasmon is given for light polarised along b, where the crystal conducts best. That polarisation's ε₁ first rises through zero at 1.17 eV, but with an ε₂ of 4.6 that is too damped to count as a plasmon. With such a loss a zero counts only if its width is under a fifth of its energy, and this one's width is 0.41 eV. The lowest zero that is sharp, or has little loss, is the plasmon at 12.85 eV.", "Up to 8 eV, the mean ε₂ of the transitions between bands has local peaks of 10 at 1.0 eV and 19 at 2.6 eV. For light polarised along b, the ε₂ of the transitions between bands is already over 1 at 0.3 eV, the lowest energy that is looked at, so no onset is given. A clear window, in which it stays under 1 just above the plasmon, is looked for only where the plasmon lies under 5 eV.", "At 633 nm, by axis, ε is 13 + 26i along a, 5.3 + 5.4i along b and 11 + 11i along c. Depending on the polarisation, it reflects 53% along a, 26% along b and 39% along c, a contrast of 28 points by the unrounded values.", "Between 0.5 and 5 eV, a small sphere of it in water absorbs with its most prominent peak at 1.08 eV, where its cross-section for each volume is 9.7 μm² per μm³ and ε is −2.4 + 4.9i for the polarisation that absorbs most. By 5 eV that cross-section has risen further, to 78. The sphere's plasmon needs ε₁ near −3.5 and a small ε₂.", "From 0.3 eV, the lowest energy that is looked at, to 0.83 eV the crystal is hyperbolic: ε₁ is negative for one polarisation and positive for another, and in both larger in size than ε₂. The loss matters least at 0.36 eV, where ε is −15 + 13i along a, −75 + 28i along b and 19 + 2.8i along c. Its upper end is set by the negative ε₁, and just beyond it ε is −8.8 + 8.8i along b."]}, "run_times": {"this_property": ["r²SCAN single point with independent-particle optics (8 atoms, 288 k-points, 144-point k-mesh for the optics, 126 bands, k·p interpolation between the k-points): 76 s on 4 vCPUs (AMD EPYC)."]}}